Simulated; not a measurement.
{"formula": "C6H10CoO6", "space_group": "C2/c", "property": "orbital make-up of the electronic states", "method": {"name": "r²SCAN+U+rVV10 (U = 2.3 eV on Co), with Löwdin's projections of the states", "program": "our DFT code", "known_error": "In our tests on eleven compounds of Cr to Ni, VASP's U, which acts on other orbitals than our DFT code's, gave the d states 1 to 9 points more of the valence edge, in one made the lowest empty state another band's, and moved the d states' centre up by up to 0.4 eV and the anion's p down by up to 0.6 in the five where those were compared, while another choice of orbitals often changes a share by 10 to 60% of itself."}, "notes": ["Our DFT code projects the states on free atoms' orbitals, made orthogonal by Löwdin's method, and our own script averages over energy, so counts and shares are approximate.", "A shell's centre is the mean energy of the middle 80% of its filled states, over all its element's atoms, and its marks are the means around their 10% and 90% points. Its count includes its share of the bonds, so a formally empty shell has one too.", "What a shell has below the lowest energy that is counted, as in the 2s bands of N, O and F, is left out, so its count can be short.", "Energies are from the valence-band top, and states are counted down to −12 eV. A shell may have gaps between its marks, so its centre is a mean and needn't be a level. Weight in a distant band can pull a mark far out, and the centre too.", "The U lowers the filled states of the shell that it acts on and raises the empty ones, so these figures depend on its size.", "The shares of the highest filled and the lowest empty state are means over any states that are degenerate with them. Those within 0.3 eV can differ, since a flatter band nearby can outweigh that state.", "The rest of the states lies in shells that aren't named, such as most elements' outer s, or in no orbital, as between the atoms. Most metals' empty p shells aren't projected on, so their neighbours' counts and shares take in part of that weight.", "The remaining notes are on the crystal's structure and ground state.", "In our tests on oxides, the gap in r²SCAN with a U missed measured ones by 0.5 eV on average, and was about as often too wide as too narrow.", "r²SCAN+U+rVV10 can choose the wrong magnetic order, or give one to a crystal that really has none."], "caution": "The crystal's structure or ground state is in some doubt; see the notes after the results.", "values": {"filled_shells": {"Co 3d": {"electrons_per_atom": 7.2, "centre_eV": -2.06, "lower_mark_eV": -5.0, "upper_mark_eV": -0.1}, "H 1s": {"electrons_per_atom": 0.6, "centre_eV": -5.24, "lower_mark_eV": -9.4, "upper_mark_eV": -2.0}, "C 2p": {"electrons_per_atom": 2.6, "centre_eV": -5.24, "lower_mark_eV": -8.7, "upper_mark_eV": -1.7}, "O 2p": {"electrons_per_atom": 4.7, "centre_eV": -3.83, "lower_mark_eV": -7.7, "upper_mark_eV": -1.0}}, "shares_within_0.3_eV_of_the_valence_band_top_percent": {"Co 3d": 59, "O 2p": 34, "C 2p": 4, "H 1s": 2, "the rest": 2}, "shares_within_0.3_eV_of_the_conduction_band_bottom_percent": {"C 2p": 67, "O 2p": 27, "Co 3d": 2, "H 1s": 1, "the rest": 3}, "shares_of_the_highest_filled_state_percent": {"Co 3d": 72, "O 2p": 22, "C 2p": 4, "H 1s": 1, "the rest": 1}, "shares_of_the_lowest_empty_state_percent": {"C 2p": 68, "O 2p": 25, "Co 3d": 4, "the rest": 3}}, "structure": {"cell": {"a": 15.441, "b": 7.02, "c": 8.114, "beta": 115.57}, "sites": [["Co", "4c", 0.25, 0.25, 0], ["H", "8f", 0.041, 0.163, 0.9281], ["H", "8f", 0.0653, 0.3194, 0.4102], ["H", "8f", 0.0872, 0.4657, 0.2531], ["H", "8f", 0.1751, 0.298, 0.388], ["H", "8f", 0.1992, 0.4863, 0.6424], ["C", "8f", 0.041, 0.0423, 0.0114], ["C", "8f", 0.1199, 0.3968, 0.3861], ["C", "8f", 0.136, 0.0229, 0.651], ["O", "8f", 0.1394, 0.1582, 0.7551], ["O", "8f", 0.1602, 0.4571, 0.0201], ["O", "8f", 0.2106, 0.0642, 0.1604]], "relaxed_in": "r²SCAN+U+rVV10 (U = 2.3 eV on Co)", "starting_structure": "a measured one from the Crystallography Open Database"}, "ground_state": {"method": "r²SCAN+U+rVV10", "program": "our DFT code", "energy_above_hull_meV_per_atom": 171, "magnetic_order": "antiferromagnetic"}, "notes_on_the_results": {"notes": ["The remaining notes are on the crystal's structure and ground state.", "The lowest calculated mixture of competing phases rests on the fitted energy of Co, with which that metal's compounds are usually off by 0.1 eV for each of its atoms, and seldom by over 0.3. Alloys and other metal-rich compounds of Co are left out in r²SCAN+U+rVV10, and one of them might lower the mixture.", "The electrons with a U may settle in several states, and this is the lowest that a search found in this cell."]}, "run_times": {"this_property": ["Our DFT code, r²SCAN+U+rVV10 single point with density of states (46 atoms, 4×4×4 k-mesh, 648-point k-mesh for the density of states, spin-polarised): 3.3 min on 16 vCPUs (AMD EPYC)."]}}